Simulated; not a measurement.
{"formula": "Mg3WN4", "space_group": "Pmn2_1", "property": "surface energy and band edges", "of": {"face": "(1 1 0)", "termination": "Mg, with N at 0.11 Å and Mg at 0.35 Å beneath it as cut"}, "method": {"name": "r²SCAN on a slab, with HSE06 for the band edges that are marked so", "program": "dft", "known_error": "In our tests on ten faces, ionisation energies were on average 0.4 eV off in HSE06 and 0.8 in r²SCAN, and up to 1.1 and 1.7 too low (MgO), and seven faces' affinities 0.3 and 0.4 eV off on average, and up to 0.9 and 1.2; the surface energy is untested."}, "notes": ["The band edges are the crystal's own, and leave out the face's states in the gap.", "The cut breaks 12.9 Mg–N (2.08 to 2.10 Å) bonds per nm², for the two new faces together.", "The slab is bare and stoichiometric. A learned potential (PET-OMat) chose its cut and starting positions, from which r²SCAN relaxed it, with its middle held. A reconstruction may have been missed.", "The values leave out spin–orbit coupling.", "The remaining notes are on the crystal's structure and ground state.", "The gap in r²SCAN is typically 20 to 30% too narrow, by our tests."], "values": {"surface_energy_J_per_m2": 1.29, "ionisation_energy_eV": 4.91, "electron_affinity_eV": 0.79, "ionisation_energy_hse06_eV": 5.39, "electron_affinity_hse06_eV": 0.56, "gap_at_face_eV": 3.26, "filled_surface_states_above_valence_top_eV": 0.15, "empty_surface_states_below_conduction_bottom_eV": 0.71, "tensile_surface_stress_averaged_over_directions_N_per_m": -0.5, "outer_atoms_move_out_from_slab_middle_A": {"Mg": -0.2}}, "structure": {"cell": {"a": 6.734, "b": 5.821, "c": 5.243}, "sites": [["Mg", "2a", 0, 0.1622, 0], ["Mg", "4b", 0.2477, 0.3312, 0.4994], ["W", "2a", 0, 0.8295, 0.4911], ["N", "2a", 0, 0.1361, 0.5978], ["N", "2a", 0, 0.8271, 0.1378], ["N", "4b", 0.2308, 0.6772, 0.5986]], "relaxed_in": "r²SCAN", "starting_structure": "a calculated one from the Open Quantum Materials Database", "slab": {"atoms": 80, "thickness_A": 22.0, "surface_cell": {"a": 5.24, "b": 8.9, "gamma": 90.0}}}, "ground_state": {"method": "r²SCAN", "program": "dft", "energy_above_hull_meV_per_atom": 0, "magnetic_order": "none"}, "run_times": {"this_property": ["The learned potential PET-OMat, first guess at the structure, which DFT may not use (16 atoms): 6 s on 4 vCPUs (AMD EPYC).", "The learned potential PET-OMat, screening and relaxations of candidate slabs, 3 runs (at most 128 atoms): from 1.7 min (1 face) to 8.8 min (13 faces) on 16 vCPUs (AMD EPYC), summing to 12 min.", "r²SCAN relaxation in a fixed cell (32 atoms, 12 k-points, cell with vacuum, 4 steps): 38 s on 4 vCPUs (Intel Xeon 6975P-C).", "r²SCAN relaxation in a fixed cell, 6 runs (cell with vacuum): from 15 s (32 atoms, 9 k-points, 5 steps) to 83 s (48 atoms, 42 k-points, 4 steps) on 16 vCPUs, summing to 4.2 min.", "r²SCAN single point, 10 runs: from 14 s (16 atoms, 60 k-points) to 2.1 min (48 atoms, 12 k-points, cell with vacuum) on 4 vCPUs, summing to 8.0 min.", "r²SCAN single point, 6 runs: from 22 s (32 atoms, 25 k-points, cell with vacuum) to 1.8 min (48 atoms, 90 k-points, cell with vacuum) on 16 vCPUs (AMD EPYC), summing to 5.5 min.", "r²SCAN single point with band energies, 3 runs (bands at 22 k-points, cell with vacuum): from 46 s (48 atoms, 12 k-points) to 2.0 min (48 atoms, 90 k-points) on 16 vCPUs (AMD EPYC), summing to 4.2 min.", "r²SCAN single point with band energies (16 atoms, 36 k-points, bands at 1 k-point): 29 s on 4 vCPUs (Intel Xeon).", "HSE06 single point with band energies (16 atoms, 36 k-points, bands at 8 k-points): 28 s on 16 vCPUs (Intel Xeon).", "HSE06 single point, 3 runs (cell with vacuum): from 2.7 min (32 atoms, 6 k-points) to 12 min (48 atoms, 6 k-points) on 16 vCPUs (AMD EPYC), summing to 24 min.", "Together these used 14 vCPU-hours.", "These runs were for 3 cuts of its faces together."]}}